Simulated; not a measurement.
{"formula": "CaBi2O4", "space_group": "R-3m", "property": "band gap under pressure", "method": {"name": "r²SCAN+rVV10, from cells of slightly less and more volume with the shape and atoms relaxed, at 0 K", "program": "dft", "known_error": "In our tests of r²SCAN on nine mostly stiff crystals without moments, the gap's dE/d ln V was on average 1.0 eV from the measured one and its dE/dP 7 meV per GPa, though a soft crystal's error per GPa can be many times that."}, "notes": ["Its molecules, chains or layers are only weakly bound to one another, so the modulus, and any slope per GPa, is rough.", "The slopes leave out spin–orbit coupling, which can change them.", "The remaining notes are on the crystal's structure and ground state.", "Without spin–orbit coupling, a wide gap in r²SCAN+rVV10 of an oxide of Bi is typically within about 10% of the measured edge of absorption."], "caution": "Some of these results are doubtful; see the notes after them.", "values": {"gap_slope_with_pressure_meV_per_GPa": -83.2, "gap_slope_with_log_volume_eV": 3.4, "least_direct_gap_slope_with_log_volume_eV": 4.14, "hydrostatic_bulk_modulus_GPa": 40.9}, "structure": {"cell": {"a": 3.912, "c": 28.759}, "sites": [["Ca", "3a", 0, 0, 0], ["Bi", "6c", 0, 0, 0.2301], ["O", "6c", 0, 0, 0.0994], ["O", "6c", 0, 0, 0.2997]], "relaxed_in": "r²SCAN+rVV10", "starting_structure": "a calculated one from the Alexandria database"}, "ground_state": {"method": "r²SCAN+rVV10", "program": "dft", "energy_above_hull_meV_per_atom": 99, "band_gap_eV": 2.55, "band_gap_with_spin_orbit_eV": 2.51, "magnetic_order": "none"}, "notes_on_the_results": {"notes": ["With 2% less and more volume (steps of 0.02 in ln V), and the shape and atoms relaxed, the pressure changes by +0.93 and −0.70 GPa, which is a bulk modulus of 40.9 GPa. Each 1% of volume changes a by 0.10% and c by 0.80%.", "The r²SCAN+rVV10 gap changes by −68 meV when squeezed and by +67 meV when stretched, so dE/d ln V is 3.40 eV and dE/dP is −83.2 meV per GPa.", "The least direct gap changes by −85 meV when squeezed and by +80 meV when stretched, so its dE/d ln V is 4.14 eV and its dE/dP is −101.4 meV per GPa.", "In this method a strain lowers the structure's energy, so it is mechanically unstable, and these results are for it with its symmetry kept.", "The remaining notes are on the crystal's structure and ground state.", "The crystal lies 99 meV per atom above another structure of this formula, one from the Materials Project in space group C2/c."]}, "run_times": {"this_property": ["r²SCAN+rVV10 relaxation in a fixed cell, 5 runs (7 atoms, 432 k-points): from 4 s (1 step) to 12 s (5 steps) on 16 vCPUs, summing to 41 s.", "r²SCAN+rVV10 single point with band energies, 3 runs (7 atoms, 100 k-points, bands at 42 k-points): 9 s each on 4 vCPUs (Intel Xeon), summing to 27 s.", "Together these used 13 vCPU-minutes."]}}